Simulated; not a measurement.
{"formula": "V(BF4)F", "space_group": "C2/c", "property": "orbital make-up of the electronic states", "method": {"name": "r²SCAN+U (U = 1 eV on V), with Löwdin's projections of the states", "program": "our DFT code", "known_error": "In our tests on eleven compounds of Cr to Ni, VASP's U, which acts on other orbitals than our DFT code's, gave the d states 1 to 9 points more of the valence edge, in one made the lowest empty state another band's, and moved the d states' centre up by up to 0.4 eV and the anion's p down by up to 0.6 in the five where those were compared, while another choice of orbitals often changes a share by 10 to 60% of itself."}, "notes": ["Our DFT code projects the states on free atoms' orbitals, made orthogonal by Löwdin's method, and our own script averages over energy, so counts and shares are approximate.", "A shell's centre is the mean energy of the middle 80% of its filled states, over all its element's atoms, and its marks are the means around their 10% and 90% points. Its count includes its share of the bonds, so a formally empty shell has one too.", "Energies are from the valence-band top, and states are counted down to −12 eV. A shell may have gaps between its marks, so its centre is a mean and needn't be a level. Weight in a distant band can pull a mark far out, and the centre too.", "The U lowers the filled states of the shell that it acts on and raises the empty ones, so these figures depend on its size.", "The shares of the highest filled and the lowest empty state are means over any states that are degenerate with them. Those within 0.3 eV can differ, since a flatter band nearby can outweigh that state.", "The rest of the states lies in shells that aren't named, such as most elements' outer s, or in no orbital, as between the atoms. At the lowest empty state it is so large that the named shells are a poor description. Most metals' empty p shells aren't projected on, so their neighbours' counts and shares take in part of that weight.", "The remaining notes are on the crystal's structure and ground state.", "In our tests on five chlorides and bromides, the gap in r²SCAN with a U was up to 1.5 eV too narrow. We have tested no fluoride, whose gap may be several eV too narrow.", "r²SCAN+U can choose the wrong magnetic order, or give one to a crystal that really has none."], "caution": "Some of these results are doubtful; see the notes after them.", "structure": {"cell": {"a": 7.015, "b": 7.951, "c": 7.423, "beta": 117.48}, "sites": [["V", "4a", 0, 0, 0], ["B", "4e", 0, 0.3422, 0.25], ["F", "4e", 0, 0.9057, 0.25], ["F", "8f", 0.0793, 0.2409, 0.1451], ["F", "8f", 0.1653, 0.4437, 0.3891]], "relaxed_in": "r²SCAN+U (U = 1 eV on V)", "starting_structure": "a calculated one from the Alexandria database"}, "values": {"filled_shells": {"V 3d": {"electrons_per_atom": 3.4, "centre_eV": -0.75, "lower_mark_eV": -6.3, "upper_mark_eV": 0.0}, "B 2p": {"electrons_per_atom": 0.8, "centre_eV": -10.18, "lower_mark_eV": -10.4, "upper_mark_eV": -9.0}, "F 2p": {"electrons_per_atom": 5.6, "centre_eV": -7.32, "lower_mark_eV": -10.6, "upper_mark_eV": -5.0}}, "shares_within_0.3_eV_of_the_valence_band_top_percent": {"V 3d": 90, "F 2p": 9, "the rest": 1}, "shares_within_0.3_eV_of_the_conduction_band_bottom_percent": {"V 3d": 87, "F 2p": 4, "B 2p": 1, "the rest": 8}, "shares_of_the_highest_filled_state_percent": {"V 3d": 90, "F 2p": 10}, "shares_of_the_lowest_empty_state_percent": {"V 3d": 19, "F 2p": 1, "the rest": 79}}, "ground_state": {"method": "r²SCAN+U", "program": "our DFT code", "energy_above_hull_meV_per_atom": 26, "magnetic_order": "antiferromagnetic"}, "notes_on_the_results": {"notes": ["What a shell has below the lowest energy that is counted, as in the 2s bands of N, O and F, is left out, so its count can be short. That limit may run through a band here, so the marks and centres of B 2p and F 2p may depend on it.", "The remaining notes are on the crystal's structure and ground state.", "In rougher runs, whose k-points may differ, another magnetic order has nearly the lowest one's energy, and a gap in r²SCAN+U that is about 0.4 eV narrower."]}, "run_times": {"this_property": ["Our DFT code, r²SCAN+U single point with density of states (14 atoms, 100 k-points, 1,296-point k-mesh for the density of states, spin-polarised): 70 s on 16 vCPUs (AMD EPYC)."]}}